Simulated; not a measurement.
{"formula": "ScIBr2", "space_group": "C2/m", "property": "refractive index and optical absorption", "method": {"name": "r²SCAN+rVV10 by independent particles, moved to HSE06's gap, without excitons, local fields, phonons or spin–orbit coupling", "program": "dft", "known_error": "In our tests on 54 crystals with direct gaps over 1.2 eV, it missed the refractive index measured below the gap by 3% on average, while Abbe numbers were about a quarter too high, and absorption near the edge was often only half the measured."}, "notes": ["Local fields would lower the index and the absorption most for light polarised perpendicular to its layers. In our tests on four layered semiconductors, that index less the one within the layers was 0.2 to 0.6 too high, so a large birefringence may be half the real one, and a small one many times too small or of the wrong sign. If p, d or f levels of I form a band edge, spin–orbit coupling mixes them, which can brighten a weak or forbidden transition, though not one that parity forbids.", "The onsets share the error of HSE06's gap. In our tests on 150 semiconductors to which it gave 1 to 4 eV, HSE06 missed the measured gap by 0.3 eV on average, and was up to about 1 eV too narrow in ionic ones.", "Coordinates of k are in the reciprocal axes of the conventional cell.", "The remaining notes are on the crystal's structure and ground state.", "The gap of a halide in r²SCAN+rVV10 is typically 25 to 35% too narrow, by our tests.", "With spin–orbit coupling a gap in r²SCAN+rVV10 is usually too narrow, so it needn't be nearer the real one than the gap without."], "caution": "Some of these results are doubtful; see the notes after them.", "structure": {"cell": {"a": 6.696, "b": 12.174, "c": 6.735, "beta": 105.77}, "sites": [["Sc", "4g", 0, 0.1702, 0], ["I", "4i", 0.2294, 0, 0.2605], ["Br", "8j", 0.2412, 0.3197, 0.2346]], "relaxed_in": "r²SCAN+rVV10", "starting_structure": "a calculated one, made by putting other elements into a structure from the Materials Project or the Crystallography Open Database and relaxing it with the learned potential PET-OMat"}, "values": {"refractive_index_at_long_wavelengths": 2.07, "electronic_permittivity": 4.29, "refractive_index_at_589_nm": 2.17, "refractive_index_at_589_nm_by_polarisation": {"at 22° from c": 2.09, "at 38° from a": 2.18, "along b": 2.23}, "birefringence_at_long_wavelengths": 0.099, "birefringence_at_589_nm": 0.132, "abbe_number": 14, "onset_of_direct_absorption_at_1_per_μm_eV": 3.78, "onset_above_band_gap_eV": 0.27, "onset_of_direct_absorption_at_10_per_μm_eV": 3.83, "direct_absorption_at_589_nm_per_μm": 0, "efficiency_of_an_ideal_solar_cell_0.5_μm_thick_by_direct_absorption_percent": 0.3}, "ground_state": {"method": "r²SCAN+rVV10", "program": "dft", "energy_above_hull_meV_per_atom": 5, "magnetic_order": "none"}, "notes_on_the_results": {"notes": ["Every transition is moved up by 0.83 eV, which makes the least direct gap 3.75 eV, as in HSE06. The band gap in HSE06 is 3.50 eV, and without phonons nothing is absorbed between the two.", "The transition across r²SCAN+rVV10's least direct gap, at the zone-boundary point k = (0.5, 0.5, −0.5), is forbidden or nearly so: its Kane energy 2|p|²/m is under 0.01 eV. The first transition at that point whose mean Kane energy is 1 eV or more lies 1.68 eV higher. But absorption is strong just above that gap, so the transition across the least direct gap doesn't describe the edge.", "The polarisations' onsets lie close together: their spread, from where one reaches 1 per μm to where all do, is 0.06 eV.", "Up to 11 eV, the mean ε₂, smoothed by 0.1 eV, has peaks of 4.8 at 4.1 eV and 6.3 at 5.6 eV.", "Spin–orbit coupling, which is left out, narrows the least direct gap by 0.18 eV, and may move the onsets by as much."]}, "run_times": {"this_property": ["HSE06 single point with band energies (8 atoms, 36 k-points, bands at 5 k-points): 16 s on 16 vCPUs (Intel Xeon).", "r²SCAN+rVV10 single point with independent-particle optics (8 atoms, 80 k-points, 98 bands, k·p interpolation between the k-points): 46 s on 4 vCPUs (AMD EPYC).", "r²SCAN+rVV10 single point with independent-particle optics (8 atoms, 80 k-points, 1 k-point for the optics, 30 empty bands): 21 s on 4 vCPUs (AMD EPYC).", "Together these used 8.7 vCPU-minutes."]}}